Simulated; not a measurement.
{"material": "amorphous Hf₅₀La₅₀ oxide", "family": "optical oxide films and glasses", "design": {"base": "Hf", "second": "La", "second_percent": 50, "third": null, "third_percent": 0, "fourth": null, "fourth_percent": 0}, "nominal_atomic_percent": {"Hf": 18.18, "La": 18.18, "O": 63.64}, "method": "One cell of this glass, which learned potentials quenched from the melt and DFT then relaxed. One cell's values scatter about the glass's. Springs kept the hot anions from pairing. So fast a quench leaves more disorder than a real glass has, and the composition may really crystallise or unmix. VASP then calculated the cells in r²SCAN+rVV10 at one k-point, without spin. A cell counts as relaxed if no force is over 0.15 eV/Å. A learned potential proposes how the ions follow a strain or a field, and directions in which it slides are pinned. That can leave one cell's modulus a fifth too high. The moduli are Voigt's averages, an upper bound. Neighbours are counted within 1.32 times the cation's usual distance to its three nearest anions, and their means are over the cations. The mean bond length averages each kind of bond's median. The formation energy is from the elements' crystals and molecules, whose runs had their own cutoff and k-meshes, with no correction. The electrons' responses are plain r²SCAN's. The spectrum is of independent electrons on a finer mesh, with the empty bands raised by HSE06's shift. Tauc's line is fitted where α is 30,000 to 200,000 per cm, and no gap is given where it ends well below the cells' lowest transitions. The index is at 633 nm, from ε∞ in a finite field, with that spectrum's dispersion.", "check_against_measurements": {"summary": "Against measurements on dense films and bulk glasses of oxides and oxynitrides, this method's mean error, and its root-mean-square error in a change, were: density 1% low and 5% (45 cases); Young's modulus 18% low and 21% (29 cases); index 1% high and 3% (34 cases); dielectric constant κ 3% low and 37% (76 cases); Tauc gap 13% low and 23% (31 cases, and 1 with no value). Over amorphous materials of all sorts, they were 1% high and 2% for 50 bond lengths, and 1% high and 13% for 53 coordination numbers. No formation energy or thermal conductivity was compared.", "properties": {"density": {"bar": "met", "least_change_taken_as_resolved": "12%"}, "Young's modulus": {"bar": "missed, with an error in a change of 21% (23% among films), against a bar of 11% and 64% for predicting no change", "least_change_taken_as_resolved": "26%"}, "refractive index": {"bar": "missed, with an error in a change of 4.1% among films, against a bar of 3.5% and 19% for predicting no change", "least_change_taken_as_resolved": "7%"}, "dielectric constant κ": {"bar": "missed, with an error in a change of 37% (45% among films), against a bar of 15% and 90% for predicting no change", "least_change_taken_as_resolved": "57%"}, "Tauc gap": {"bar": "missed, with an error in a change of 23%, against a bar of 9% and 39% for predicting no change", "least_change_taken_as_resolved": "26%"}, "mean bond length": {"bar": "missed, with an error in a change of 2.7% among films, against a bar of 2% and 22% for predicting no change", "least_change_taken_as_resolved": "4%"}, "mean coordination number": {"bar": "missed, with an error in a change of 13% (15% among films), against a bar of 10% and 69% for predicting no change", "least_change_taken_as_resolved": "17%"}}}, "known_limit": "In the comparison with measurements, five of nine films with much La or Zr had a calculated κ of 1.6 to 1.8 times the measured one, though two of LaLuO₃ had a third too little. So a rise in κ that comes from adding either may not be real.", "atoms_in_the_cell": {"Hf": 18, "La": 18, "O": 63}, "density_g_per_cm3": 7.664, "youngs_modulus_gpa": 106.414, "mean_coordination": 6.528, "mean_bond_length_angstrom": 2.306, "formation_energy_ev_per_atom": -3.773, "bulk_modulus_gpa": 99.892, "shear_modulus_gpa": 40.233, "failures": [], "structure_from_the_learned_potential": {"cubic_cell_side_angstrom": 11.345, "positions_angstrom": {"Hf": [[4.156, 0.692, 1.814], [5.694, 2.627, 10.463], [4.296, 8.725, 11.201], [8.061, 4.672, 9.278], [1.831, 2.579, 10.6], [9.879, 4.209, 6.158], [6.276, 5.042, 6.781], [1.019, 1.818, 2.368], [9.471, 1.776, 3.65], [1.047, 2.558, 6.95], [3.644, 4.101, 1.855], [0.817, 5.041, 3.738], [1.128, 6.669, 0.664], [10.419, 9.997, 1.77], [5.617, 10.37, 5.06], [0.206, 5.135, 9.228], [9.346, 10.163, 4.781], [10.085, 10.494, 8.205]], "La": [[0.34, 7.307, 6.499], [7.576, 7.946, 6.744], [9.704, 4.34, 1.005], [7.109, 10.173, 1.734], [9.038, 6.994, 3.537], [3.682, 5.123, 9.068], [6.797, 3.831, 3.436], [7.448, 1.777, 6.863], [6.207, 6.27, 0.657], [3.718, 0.961, 8.181], [9.344, 8.092, 10.591], [3.848, 7.158, 3.631], [1.312, 10.147, 10.583], [3.783, 8.358, 7.485], [9.522, 1.442, 10.645], [6.612, 10.438, 9.268], [3.759, 2.386, 4.976], [1.464, 10.548, 4.863]], "O": [[5.884, 1.313, 8.875], [10.457, 5.691, 4.816], [1.654, 6.241, 8.271], [11.343, 8.533, 0.734], [5.887, 9.599, 7.046], [4.924, 7.984, 1.719], [7.954, 5.421, 2.206], [10.937, 6.274, 10.748], [10.9, 9.371, 3.661], [4.773, 2.634, 2.776], [5.156, 0.72, 6.005], [0.693, 3.966, 5.628], [8.703, 3.263, 4.783], [9.512, 8.263, 5.643], [1.778, 6.556, 4.662], [8.149, 3.953, 7.304], [7.233, 5.971, 5.243], [0.483, 11.344, 1.314], [5.861, 3.426, 5.644], [2.803, 2.243, 1.057], [5.415, 11.148, 3.161], [10.383, 2.432, 6.919], [6.417, 9.07, 11.101], [1.035, 3.296, 8.842], [8.487, 9.175, 8.565], [3.557, 10.422, 0.829], [4.663, 6.218, 6.915], [8.514, 0.486, 8.606], [7.355, 6.262, 8.159], [8.731, 8.488, 1.777], [4.103, 9.8, 9.38], [4.082, 9.159, 4.974], [8.187, 6.004, 10.789], [2.413, 5.835, 2.095], [11.107, 5.978, 2.179], [2.635, 0.744, 3.284], [7.618, 3.162, 10.657], [11.062, 0.322, 9.446], [5.654, 1.049, 0.406], [3.735, 2.847, 9.783], [1.794, 4.845, 10.886], [9.913, 3.931, 9.855], [11.308, 0.904, 3.884], [3.096, 3.11, 7.073], [4.959, 4.24, 0.3], [10.934, 3.265, 2.964], [2.2, 0.795, 9.87], [9.049, 11.115, 2.884], [1.98, 0.902, 6.314], [4.963, 5.295, 2.855], [1.845, 9.047, 6.656], [8.417, 0.615, 5.158], [7.36, 9.404, 4.495], [8.494, 2.444, 2.063], [10.327, 5.599, 7.674], [11.087, 8.983, 9.086], [4.714, 6.946, 10.215], [5.987, 4.155, 8.81], [10.631, 10.602, 6.291], [0.184, 2.497, 0.478], [2.181, 3.497, 3.299], [9.121, 10.568, 0.152], [2.393, 7.975, 11.2]]}}, "structure_relaxed_by_dft": {"cubic_cell_side_angstrom": 11.335, "positions_angstrom": {"Hf": [[4.155, 0.699, 1.809], [5.701, 2.623, 10.448], [4.296, 8.724, 11.196], [8.071, 4.658, 9.279], [1.834, 2.58, 10.593], [9.874, 4.194, 6.157], [6.288, 5.029, 6.782], [1.019, 1.814, 2.366], [9.458, 1.77, 3.647], [1.048, 2.556, 6.952], [3.634, 4.104, 1.858], [0.799, 5.029, 3.73], [1.109, 6.667, 0.67], [10.419, 9.994, 1.761], [5.611, 10.363, 5.042], [0.22, 5.137, 9.229], [9.349, 10.145, 4.772], [10.084, 10.479, 8.187]], "La": [[0.326, 7.295, 6.5], [7.538, 7.94, 6.742], [9.68, 4.343, 1.006], [7.101, 10.165, 1.732], [9.015, 6.99, 3.545], [3.681, 5.108, 9.049], [6.789, 3.83, 3.436], [7.432, 1.773, 6.843], [6.195, 6.263, 0.663], [3.711, 0.949, 8.177], [9.317, 8.095, 10.584], [3.817, 7.165, 3.635], [1.327, 10.115, 10.565], [3.77, 8.344, 7.503], [9.546, 1.438, 10.607], [6.613, 10.439, 9.261], [3.743, 2.394, 4.97], [1.478, 10.528, 4.866]], "O": [[5.892, 1.32, 8.856], [10.446, 5.677, 4.816], [1.659, 6.252, 8.264], [0.011, 8.526, 0.738], [5.869, 9.614, 7.036], [4.94, 7.997, 1.723], [7.931, 5.425, 2.21], [10.924, 6.286, 10.731], [10.902, 9.352, 3.65], [4.769, 2.629, 2.771], [5.153, 0.729, 5.973], [0.692, 3.955, 5.619], [8.682, 3.235, 4.803], [9.494, 8.254, 5.654], [1.771, 6.546, 4.662], [8.142, 3.941, 7.303], [7.249, 5.965, 5.251], [0.486, 0.006, 1.289], [5.84, 3.435, 5.636], [2.8, 2.241, 1.061], [5.415, 11.133, 3.141], [10.374, 2.417, 6.925], [6.422, 9.059, 11.086], [1.041, 3.301, 8.836], [8.476, 9.171, 8.548], [3.551, 10.429, 0.807], [4.692, 6.23, 6.932], [8.52, 0.486, 8.581], [7.389, 6.251, 8.149], [8.737, 8.48, 1.764], [4.064, 9.8, 9.38], [4.047, 9.18, 4.944], [8.178, 5.989, 10.792], [2.385, 5.816, 2.097], [11.076, 5.969, 2.177], [2.639, 0.737, 3.28], [7.634, 3.136, 10.641], [11.075, 0.326, 9.4], [5.662, 1.04, 0.397], [3.74, 2.831, 9.786], [1.783, 4.843, 10.876], [9.922, 3.936, 9.855], [11.294, 0.882, 3.869], [3.087, 3.116, 7.088], [4.955, 4.234, 0.3], [10.914, 3.259, 2.98], [2.186, 0.799, 9.851], [9.045, 11.106, 2.873], [1.991, 0.903, 6.309], [4.937, 5.3, 2.863], [1.835, 9.047, 6.674], [8.407, 0.595, 5.156], [7.351, 9.388, 4.485], [8.46, 2.457, 2.085], [10.324, 5.576, 7.672], [11.074, 8.965, 9.078], [4.697, 6.958, 10.182], [5.992, 4.157, 8.813], [10.638, 10.588, 6.275], [0.182, 2.504, 0.485], [2.171, 3.488, 3.292], [9.126, 10.561, 0.133], [2.403, 7.966, 11.229]]}}, "run_times": ["melt and quench on the learned potential PET-MAD-S 1.6, 6 runs (99 atoms): 11,687 to 22,250 s each on 4 vCPUs (AMD EPYC).", "r²SCAN+rVV10 relaxation in VASP, 6 runs (99 atoms): 528 to 6,086 s each on 16 vCPUs (AMD EPYC, Intel Xeon).", "r²SCAN response to a field in VASP, 4 runs (99 atoms): 1,940 to 4,527 s each on 16 vCPUs (AMD EPYC, Intel Xeon).", "r²SCAN+rVV10 force constants in VASP, 4 runs (99 atoms): 1,030 to 1,768 s each on 16 vCPUs (AMD EPYC, Intel Xeon).", "r²SCAN+rVV10 elastic constants in VASP, 6 runs (99 atoms): 1,671 to 4,473 s each on 16 vCPUs (AMD EPYC, Intel Xeon).", "HSE06 levels in VASP, 4 runs (99 atoms): 299 to 805 s each on 16 vCPUs (AMD EPYC, Intel Xeon).", "r²SCAN optical spectrum in VASP, 4 runs (99 atoms): 818 to 1,587 s each on 16 vCPUs (AMD EPYC, Intel Xeon)."]}